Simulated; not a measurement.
{"formula": "Ga4As3N", "space_group": "P-43m", "property": "Seebeck coefficient against doping and temperature", "of": {"carriers": "electrons"}, "method": {"name": "Boltzmann equation at a constant relaxation time, on r²SCAN's bands with spin–orbit coupling", "program": "The DFT code and BoltzTraP2 26.3.1", "known_error": "In our tests on six undoped semimetals at 300 K, it had the wrong sign in four, and missed the measured coefficients by 9 to 177 μV/K. In later tests with the DFT code on ScAs and WSi₂, whose bands overlap by over 1 eV, it had the right signs, and missed their small coefficients by up to 7 μV/K. Our only test on a doped crystal whose bands overlap by over 0.1 eV in r²SCAN was Cu₃SbSe₄, which is really a semiconductor, and there it missed measured coefficients by up to 340 μV/K."}, "notes": ["BoltzTraP2 interpolated the bands from 562 k-points that symmetry leaves distinct, and misses further points near the edges by about 2 meV.", "Each mass is that of one parabolic band with as many electrons and the same conductivity or Seebeck coefficient. Those are of the electrons alone, and count the undoped crystal's own among them.", "While one sign of carrier conducts, the coefficient depends on how the relaxation time changes with energy, and not on its length. The second set of values has scattering in proportion to the density of states, which in doped crystals missed measurements by more, nearly always falling short, and sometimes had the wrong sign. Among undoped semimetals it had the measured sign in CoSi, NbP, NbAs, TaAs and ScAs, but on r²SCAN's bands not in Fe₂VAl.", "Doping only moves the Fermi level in the static crystal's bands, which is crude at 10²¹ per cm³. Phonon drag and polarons are left out, and whether the crystal can be so doped or so heated isn't calculated."], "caution": "Some of these results are doubtful; see the notes after them.", "structure": {"cell": {"a": 5.374}, "sites": [["Ga", "4e", 0.2226, 0.2226, 0.2226], ["As", "3c", 0, 0.5, 0.5], ["N", "1a", 0, 0, 0]], "relaxed_in": "r²SCAN", "starting_structure": "an ordered model of a disordered alloy, made by putting other elements into a structure from the Materials Project or the Crystallography Open Database and relaxing it with the learned potential PET-OMat"}, "values": {"net_doping_per_cm3": [1e+18, 1e+19, 1e+20, 1e+21], "seebeck_coefficient_microvolt_per_K": {"300 K": [11, 10, -4, null], "600 K": [23, 21, -6, null], "900 K": [30, 27, -2, null]}, "seebeck_coefficient_with_scattering_by_density_of_states_microvolt_per_K": {"300 K": [-51, -53, -63, null], "600 K": [-85, -85, -73, null], "900 K": [-81, -80, -67, null]}, "conductivity_over_relaxation_time_1e18_per_ohm_m_s": {"300 K": [17, 17, 17, null], "600 K": [19, 19, 19, null], "900 K": [23, 23, 23, null]}, "undoped_seebeck_coefficient_microvolt_per_K": {"300 K": 11, "600 K": 23, "900 K": 30}, "undoped_seebeck_coefficient_with_scattering_by_density_of_states_microvolt_per_K": {"300 K": -51, "600 K": -85, "900 K": -81}, "undoped_conductivity_over_relaxation_time_1e18_per_ohm_m_s": {"300 K": 17, "600 K": 19, "900 K": 23}, "undoped_carriers_of_each_sign_per_cm3": {"300 K": 1.1e+20, "600 K": 1.3e+20, "900 K": 1.7e+20}, "fermi_level_above_the_conduction_band_bottom_eV": {"300 K": [0.24, 0.24, 0.29, null], "600 K": [0.27, 0.27, 0.32, null], "900 K": [0.31, 0.31, 0.35, null]}, "conductivity_mass_in_electron_masses": {"300 K": [0.27, 0.27, 0.28, null], "600 K": [0.28, 0.28, 0.29, null], "900 K": [0.29, 0.29, 0.3, null]}, "seebeck_mass_in_electron_masses": {"300 K": [0.24, 0.24, 0.24, null], "600 K": [0.25, 0.25, 0.26, null], "900 K": [0.27, 0.27, 0.28, null]}, "highest_power_factor_over_relaxation_time_1e10_W_per_m_K2_s": {"300 K": 1.2, "600 K": 4.7, "900 K": 10}, "doping_at_that_power_factor_per_cm3": {"300 K": 5e+20, "600 K": 7e+20, "900 K": 8e+20}, "seebeck_coefficient_at_that_power_factor_microvolt_per_K": {"300 K": -17, "600 K": -30, "900 K": -42}, "overlap_of_these_bands_eV": 0.35}, "ground_state": {"method": "r²SCAN", "program": "dft", "energy_above_hull_meV_per_atom": 221, "magnetic_order": "none"}, "notes_on_the_results": {"notes": ["The undoped crystal's own electrons and holes change the coefficient by 10 μV/K or more up to 10²⁰ per cm³ at 300 K, up to 10²⁰ at 600 K and up to 10²⁰ at 900 K, and the second set's often at heavier doping and lower temperature too. Those values, of which some even have their sign reversed, hang on the overlap, and on giving electrons and holes the same relaxation time. r²SCAN can close a real gap. HSE06 gives these bands no gap.", "The bands have an overlap of 0.35 eV, against an overlap of 0.28 eV without spin–orbit coupling. A narrow gap or an overlap can change much with the method, and these results with it.", "Within 0.3 eV of their bottom, the conduction bands have minima at a point near k = (0.47, 0.46, 0.46) (one valley). Here k is in the reciprocal axes of the conventional cell. Valleys with a barrier of under 15 meV between them count as one.", "If the real crystal has a gap, even HSE06 may leave it too narrow or closed, since the structure was relaxed without one, which can move the bonds that set it.", "The undoped values hang on the overlap, and the coefficient above all on the assumption that electrons and holes have the same relaxation time. At 300, 600 and 900 K the two sets disagree even in its sign, so the bands alone don't settle it.", "A null Seebeck coefficient at one doping is where the Fermi level would lie over 0.5 eV beyond the overlap, which wasn't calculated.", "The highest power factor is sought among the dopings of 10¹⁷ to 10²¹ per cm³ that give the coefficient the carriers' own sign, and leave the Fermi level within 0.5 eV of the overlap. At 300, 600 and 900 K its coefficient is under 100 μV/K in size, so the carriers' own conduction of heat would leave a poor thermoelectric.", "The remaining notes are on the crystal's structure and ground state.", "The ground state's bands, in r²SCAN, touch or overlap only slightly, and that functional can close a real gap."]}, "run_times": {"this_property": ["r²SCAN+SOC single point with band energies, 4 runs (8 atoms, 500 k-points): from 13 s (bands at 19 k-points) to 55 s (bands at 236 k-points) on 16 vCPUs (AMD EPYC), summing to 2.2 min.", "BoltzTraP2, band interpolation and Boltzmann transport (8 atoms, 12 bands, 562 irreducible k-points): 17 s on 4 vCPUs (AMD EPYC).", "BoltzTraP2, band interpolation and search for valleys (8 atoms, 12 bands, 562 irreducible k-points): 18 s on 4 vCPUs (AMD EPYC).", "Together these used 38 vCPU-minutes."]}}